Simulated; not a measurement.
{"material": "amorphous Si₀.₉Y₀.₁O₁.₆₇N₀.₁₉ on 3C-SiC", "family": "amorphous insulators on silicon, germanium and other cubic channels", "design": {"channel": "3C-SiC", "host": "Si", "guest": "Y", "share": 0.1, "nitrogen": 0.1}, "what": "one periodic stack of amorphous Si₀.₉Y₀.₁O₁.₆₇N₀.₁₉ and 3C-SiC(001), with two interfaces", "formula": "Y3C60N7O68Si97", "method": "A stack is periodic, with two abrupt interfaces on 3C-SiC(001), and has no native oxide, interlayer, hydrogen or fixed charge. Both of the channel's faces end in Si. The insulator has just enough extra anions to take the electrons of the faces' cut bonds. The insulator was melted and quenched between the faces by the learned potential PET-MAD, with every mass set to 25 u, under restraints that keep the channel whole, its back bonds free of anions, the anions apart and the film unpolarised. Then r²SCAN relaxed it for up to about eight steps at one k-point, with the channel's inner planes held, and lined up the two sides by the potentials at their atoms. The insulator's edges are medians over 6 cells of the glass alone, which PET-MAD quenched and r²SCAN relaxed. They are from PBE0 with 1/ε∞ of exact exchange, in one snapshot of PET-MAD's zero-point and 300 K vibrations. The channel's edges are HSE06's at r²SCAN's lattice, with the valence edge raised as spin–orbit coupling raises r²SCAN's. The code is our DFT code, but for the channel's lattice and spin–orbit shift and the glass's ε∞, which are VASP's.", "check_against_measurements": {"summary": "This method failed its check, against internal photoemission from one group on 12 channels and photoemission from seven groups on silicon. Between channels, a change in the insulator's conduction edge over the channel's valence edge was 0.68 eV off (root mean square), where 0.5 was allowed and predicting no change gives 0.70. A change of insulator was 0.69 eV off for electrons, against 0.64, and 0.87 for holes, against 0.92. Without silica, both were about twice as far off as predicting no change. Against internal photoemission, the conduction edges of insulators other than silica lay 0.5 eV too low on silicon, on average, and 0.5 eV too high on germanium. Barriers for holes were 0.7 eV too high on average, and Al₂O₃'s and HfO₂'s on silicon 0.9 to 2.3 eV too high. Nine of the alloy channels weren't compared, SiGe among them. The channel's gap, which the barrier for electrons subtracts, is unchecked, as are the density, the permittivity and the bonds.", "properties": {}}, "caveats": ["The potential feels no long-range field, and it sets where the ions near the interface end up, and so the interface's dipole. Melting eight pairs again in r²SCAN moved their mean barriers by up to 0.7 eV, and the standard errors leave that out.", "A stack has a gap if r²SCAN gives it over 0.3 eV at its one k-point. The others are averaged in, and the mean is unsound if they are the majority.", "By our own rule, a cell is partly crystallised if its cations' strongest Bragg peak is over half a perfect crystal's. Glassy ones have 0.15 to 0.4 of it, and some lie between.", "The hybrid's gaps of these glasses can miss those of real films by about 2 eV either way. Silica's is 9.9 eV against a measured 8.9 (Afanas'ev and Stesmans, 2000)."], "against_photoemission": "This very pair wasn't compared. In the check's SiO₂ on 3C-SiC, the insulator's conduction edge over the channel's valence edge is within 0.1 eV of one group's measured value, and the barrier for holes is 1.09 eV above what follows from that group's gap of the insulator. Nitrogen moves the valence edge, and this design may miss by another amount.", "this_stack": {"electron_barrier_ev": 2.544, "hole_barrier_ev": 3.113, "r2scan_gap_at_one_k_point_ev": 2.138}, "mean_of_all_stacks": {"electron_barrier_ev": 3.096, "hole_barrier_ev": 2.561, "percent_with_a_gap": 100.0}, "partly_crystallised": false, "strongest_bragg_peak_of_the_cations": 0.25, "mean_atom_of_the_channel_faces": {"bonds_to_insulator_anions": 2.0, "bonds_to_insulator_cations": 0.0, "bonds_along_the_face": 0.0, "share_with_under_four_bonds": 0.0}, "largest_force_left_ev_angstrom": 0.053, "quench_ps": 13.8, "structure_from_learned_potential": {"lattice_angstrom": [[8.708, 4.354, 0.0], [-4.354, 8.708, 0.0], [0.0, 0.0, 30.103]], "sites_fractional": [["Si", 0.9989, 0.9986, 0.4321], ["Si", 0.3005, 0.0998, 0.4305], ["Si", 0.1814, 0.3949, 0.4298], ["Si", 0.4715, 0.499, 0.4445], ["Si", 0.4071, 0.8022, 0.4315], ["Si", 0.7034, 0.9014, 0.4324], ["Si", 0.5973, 0.2022, 0.4349], ["Si", 0.8941, 0.3007, 0.4352], ["Si", 0.8295, 0.611, 0.433], ["Si", 0.1138, 0.7041, 0.43], ["C", 0.2448, 0.2477, 0.3961], ["C", 0.3539, 0.9504, 0.3963], ["C", 0.454, 0.6456, 0.4005], ["C", 0.5474, 0.3571, 0.4025], ["C", 0.6512, 0.0537, 0.3985], ["C", 0.7562, 0.7515, 0.3976], ["C", 0.8516, 0.4516, 0.3985], ["C", 0.9462, 0.1513, 0.3985], ["C", 0.0533, 0.8525, 0.3961], ["C", 0.1487, 0.5498, 0.3953], ["Si", 0.0962, 0.1987, 0.3608], ["Si", 0.2025, 0.9012, 0.3606], ["Si", 0.3031, 0.5987, 0.3616], ["Si", 0.3997, 0.3023, 0.3625], ["Si", 0.5026, 0.0014, 0.3611], ["Si", 0.6027, 0.6969, 0.3628], ["Si", 0.6974, 0.4036, 0.3636], ["Si", 0.7993, 0.1011, 0.3615], ["Si", 0.9027, 0.8014, 0.3606], ["Si", 0.9989, 0.4998, 0.3604], ["C", 0.15, 0.05, 0.3254], ["C", 0.45, 0.15, 0.3254], ["C", 0.35, 0.45, 0.3254], ["C", 0.65, 0.55, 0.3254], ["C", 0.55, 0.85, 0.3254], ["C", 0.85, 0.95, 0.3254], ["C", 0.75, 0.25, 0.3254], ["C", 0.05, 0.35, 0.3254], ["C", 0.95, 0.65, 0.3254], ["C", 0.25, 0.75, 0.3254], ["Si", 0.0, 0.0, 0.2893], ["Si", 0.3, 0.1, 0.2893], ["Si", 0.2, 0.4, 0.2893], ["Si", 0.5, 0.5, 0.2893], ["Si", 0.4, 0.8, 0.2893], ["Si", 0.7, 0.9, 0.2893], ["Si", 0.6, 0.2, 0.2893], ["Si", 0.9, 0.3, 0.2893], ["Si", 0.8, 0.6, 0.2893], ["Si", 0.1, 0.7, 0.2893], ["C", 0.25, 0.25, 0.2531], ["C", 0.35, 0.95, 0.2531], ["C", 0.45, 0.65, 0.2531], ["C", 0.55, 0.35, 0.2531], ["C", 0.65, 0.05, 0.2531], ["C", 0.75, 0.75, 0.2531], ["C", 0.85, 0.45, 0.2531], ["C", 0.95, 0.15, 0.2531], ["C", 0.05, 0.85, 0.2531], ["C", 0.15, 0.55, 0.2531], ["Si", 0.1, 0.2, 0.217], ["Si", 0.2, 0.9, 0.217], ["Si", 0.3, 0.6, 0.217], ["Si", 0.4, 0.3, 0.217], ["Si", 0.5, 1.0, 0.217], ["Si", 0.6, 0.7, 0.217], ["Si", 0.7, 0.4, 0.217], ["Si", 0.8, 0.1, 0.217], ["Si", 0.9, 0.8, 0.217], ["Si", 1.0, 0.5, 0.217], ["C", 0.15, 0.05, 0.1808], ["C", 0.45, 0.15, 0.1808], ["C", 0.35, 0.45, 0.1808], ["C", 0.65, 0.55, 0.1808], ["C", 0.55, 0.85, 0.1808], ["C", 0.85, 0.95, 0.1808], ["C", 0.75, 0.25, 0.1808], ["C", 0.05, 0.35, 0.1808], ["C", 0.95, 0.65, 0.1808], ["C", 0.25, 0.75, 0.1808], ["Si", 0.0, 0.0, 0.1446], ["Si", 0.3, 0.1, 0.1446], ["Si", 0.2, 0.4, 0.1446], ["Si", 0.5, 0.5, 0.1446], ["Si", 0.4, 0.8, 0.1446], ["Si", 0.7, 0.9, 0.1446], ["Si", 0.6, 0.2, 0.1446], ["Si", 0.9, 0.3, 0.1446], ["Si", 0.8, 0.6, 0.1446], ["Si", 0.1, 0.7, 0.1446], ["C", 0.25, 0.25, 0.1085], ["C", 0.35, 0.95, 0.1085], ["C", 0.45, 0.65, 0.1085], ["C", 0.55, 0.35, 0.1085], ["C", 0.65, 0.05, 0.1085], ["C", 0.75, 0.75, 0.1085], ["C", 0.85, 0.45, 0.1085], ["C", 0.95, 0.15, 0.1085], ["C", 0.05, 0.85, 0.1085], ["C", 0.15, 0.55, 0.1085], ["Si", 0.0995, 0.2065, 0.0722], ["Si", 0.1993, 0.9048, 0.0731], ["Si", 0.301, 0.5996, 0.07], ["Si", 0.3985, 0.3005, 0.071], ["Si", 0.5011, 0.9953, 0.0735], ["Si", 0.5973, 0.6933, 0.0708], ["Si", 0.699, 0.3968, 0.0715], ["Si", 0.8017, 0.0978, 0.0733], ["Si", 0.8986, 0.8006, 0.0732], ["Si", 0.998, 0.5034, 0.0729], ["C", 0.1493, 0.0586, 0.0362], ["C", 0.4539, 0.1455, 0.0387], ["C", 0.3451, 0.4459, 0.0278], ["C", 0.6427, 0.5416, 0.032], ["C", 0.5485, 0.8438, 0.0356], ["C", 0.8497, 0.9484, 0.037], ["C", 0.7541, 0.2445, 0.0373], ["C", 0.0463, 0.3573, 0.0363], ["C", 0.9462, 0.6532, 0.0368], ["C", 0.2488, 0.7561, 0.0368], ["Si", 0.9966, 0.0067, 0.0018], ["Si", 0.3076, 0.0993, 0.0029], ["Si", 0.1692, 0.4308, 0.9947], ["Si", 0.5083, 0.458, 0.9905], ["Si", 0.3918, 0.816, 0.0001], ["Si", 0.7025, 0.8899, 0.0015], ["Si", 0.6093, 0.176, 0.0038], ["Si", 0.8994, 0.3007, 0.0005], ["Si", 0.7989, 0.5965, 0.0005], ["Si", 0.0927, 0.72, 0.0027], ["Si", 0.9803, 0.17, 0.5798], ["O", 0.9749, 0.6579, 0.4575], ["O", 0.2019, 0.7772, 0.7633], ["O", 0.6974, 0.4228, 0.5496], ["O", 0.5325, 0.3718, 0.7622], ["Si", 0.7165, 0.2674, 0.5273], ["O", 0.33, 0.2787, 0.8077], ["O", 0.141, 0.5864, 0.9744], ["O", 0.7878, 0.4397, 0.7652], ["Si", 0.1768, 0.0165, 0.5155], ["O", 0.5017, 0.4525, 0.8477], ["O", 0.1421, 0.1326, 0.8913], ["O", 0.8642, 0.5857, 0.6276], ["O", 0.3019, 0.3621, 0.8926], ["Y", 0.2377, 0.7915, 0.6722], ["O", 0.2495, 0.8882, 0.8901], ["O", 0.2835, 0.7829, 0.6049], ["O", 0.4833, 0.0525, 0.824], ["O", 0.8248, 0.637, 0.5368], ["O", 0.6021, 0.9237, 0.7192], ["O", 0.8174, 0.0039, 0.6784], ["O", 0.4186, 0.4767, 0.5951], ["O", 0.5685, 0.3078, 0.9746], ["Si", 0.6247, 0.801, 0.6053], ["O", 0.3481, 0.004, 0.6644], ["O", 0.9437, 0.1497, 0.9762], ["O", 0.3416, 0.5482, 0.7838], ["O", 0.7144, 0.9002, 0.8206], ["Y", 0.2207, 0.3847, 0.6295], ["Si", 0.4092, 0.4887, 0.8918], ["Si", 0.276, 0.1036, 0.7042], ["Si", 0.211, 0.253, 0.92], ["O", 0.3327, 0.0564, 0.5289], ["Si", 0.88, 0.8529, 0.8182], ["O", 0.665, 0.6698, 0.742], ["Si", 0.6762, 0.3493, 0.7369], ["O", 0.9137, 0.6152, 0.7166], ["O", 0.6632, 0.402, 0.6866], ["Si", 0.4281, 0.4125, 0.8011], ["N", 0.154, 0.0439, 0.4602], ["Si", 0.1211, 0.9292, 0.7696], ["O", 0.46, 0.7959, 0.8006], ["Si", 0.354, 0.7084, 0.772], ["O", 0.3072, 0.2, 0.9607], ["O", 0.8261, 0.1926, 0.5597], ["Si", 0.5793, 0.7611, 0.7072], ["O", 0.0418, 0.3501, 0.4587], ["Si", 0.3782, 0.4903, 0.5411], ["N", 0.7998, 0.8395, 0.6006], ["Si", 0.9717, 0.6332, 0.6679], ["Si", 0.4082, 0.1918, 0.5466], ["O", 0.8519, 0.9481, 0.458], ["N", 0.7454, 0.2552, 0.4697], ["O", 0.9897, 0.0414, 0.6152], ["N", 0.5914, 0.719, 0.6535], ["Si", 0.8965, 0.9273, 0.6391], ["Si", 0.6671, 0.5773, 0.5228], ["O", 0.5546, 0.8517, 0.4576], ["Si", 0.3729, 0.7846, 0.9015], ["O", 0.9973, 0.8053, 0.6619], ["O", 0.5166, 0.8482, 0.8818], ["Si", 0.81, 0.6046, 0.7594], ["Si", 0.1943, 0.7367, 0.5631], ["O", 0.4053, 0.74, 0.953], ["O", 0.0439, 0.6973, 0.581], ["O", 0.5853, 0.1275, 0.6619], ["O", 0.751, 0.745, 0.9754], ["O", 0.4877, 0.5069, 0.9389], ["O", 0.0696, 0.1174, 0.5384], ["O", 0.3476, 0.9602, 0.9786], ["O", 0.0438, 0.3056, 0.6007], ["N", 0.2001, 0.0225, 0.8102], ["O", 0.322, 0.3296, 0.5355], ["N", 0.982, 0.9021, 0.8585], ["O", 0.315, 0.4432, 0.4571], ["O", 0.3381, 0.635, 0.8799], ["O", 0.5995, 0.6783, 0.5676], ["O", 0.1276, 0.5761, 0.6632], ["O", 0.8483, 0.4487, 0.9756], ["O", 0.535, 0.9419, 0.5997], ["Si", 0.4701, 0.0599, 0.6307], ["O", 0.2387, 0.2476, 0.6839], ["O", 0.7145, 0.5745, 0.4691], ["Si", 0.5522, 0.9007, 0.832], ["O", 0.7102, 0.1829, 0.7365], ["O", 0.5691, 0.1928, 0.5348], ["O", 0.8627, 0.6861, 0.8025], ["Si", 0.3479, 0.1147, 0.7995], ["Si", 0.6796, 0.0612, 0.7018], ["O", 0.6533, 0.0346, 0.9762], ["O", 0.2596, 0.7504, 0.4552], ["O", 0.0468, 0.8627, 0.9761], ["Si", 0.1302, 0.9807, 0.8646], ["O", 0.1541, 0.9928, 0.7181], ["O", 0.1116, 0.3506, 0.9499], ["O", 0.3988, 0.181, 0.6016], ["N", 0.5015, 0.5319, 0.502], ["O", 0.2497, 0.5965, 0.54], ["Si", 0.8821, 0.6923, 0.5823], ["O", 0.4453, 0.1523, 0.4562], ["Y", 0.6259, 0.4983, 0.6266], ["O", 0.9567, 0.9105, 0.7706], ["O", 0.1594, 0.8583, 0.5286], ["O", 0.3783, 0.1022, 0.7458], ["O", 0.4135, 0.7259, 0.7197]]}, "structure_after_r2scan": {"lattice_angstrom": [[8.708, 4.354, 0.0], [-4.354, 8.708, 0.0], [0.0, 0.0, 30.103]], "sites_fractional": [["Si", 0.9989, 0.9983, 0.4324], ["Si", 0.3008, 0.1002, 0.4309], ["Si", 0.1829, 0.3955, 0.4301], ["Si", 0.4731, 0.4975, 0.4444], ["Si", 0.4075, 0.802, 0.4315], ["Si", 0.7037, 0.9008, 0.4324], ["Si", 0.5982, 0.2019, 0.4346], ["Si", 0.8962, 0.3009, 0.4351], ["Si", 0.8292, 0.6114, 0.433], ["Si", 0.1137, 0.7037, 0.43], ["C", 0.2452, 0.248, 0.3965], ["C", 0.3539, 0.9508, 0.3966], ["C", 0.4548, 0.6452, 0.4008], ["C", 0.5483, 0.3569, 0.4025], ["C", 0.6516, 0.0532, 0.3985], ["C", 0.7565, 0.7515, 0.3976], ["C", 0.8518, 0.4518, 0.3987], ["C", 0.9472, 0.1511, 0.3987], ["C", 0.0535, 0.8526, 0.3963], ["C", 0.1493, 0.5496, 0.3955], ["Si", 0.097, 0.1989, 0.361], ["Si", 0.2026, 0.9014, 0.3608], ["Si", 0.3033, 0.5986, 0.3619], ["Si", 0.4001, 0.3021, 0.3627], ["Si", 0.5026, 0.0014, 0.3612], ["Si", 0.603, 0.6969, 0.3629], ["Si", 0.698, 0.4036, 0.3636], ["Si", 0.7999, 0.1009, 0.3616], ["Si", 0.9029, 0.8015, 0.3607], ["Si", 0.9994, 0.4999, 0.3606], ["C", 0.15, 0.05, 0.3254], ["C", 0.45, 0.15, 0.3254], ["C", 0.35, 0.45, 0.3254], ["C", 0.65, 0.55, 0.3254], ["C", 0.55, 0.85, 0.3254], ["C", 0.85, 0.95, 0.3254], ["C", 0.75, 0.25, 0.3254], ["C", 0.05, 0.35, 0.3254], ["C", 0.95, 0.65, 0.3254], ["C", 0.25, 0.75, 0.3254], ["Si", 0.0, 0.0, 0.2893], ["Si", 0.3, 0.1, 0.2893], ["Si", 0.2, 0.4, 0.2893], ["Si", 0.5, 0.5, 0.2893], ["Si", 0.4, 0.8, 0.2893], ["Si", 0.7, 0.9, 0.2893], ["Si", 0.6, 0.2, 0.2893], ["Si", 0.9, 0.3, 0.2893], ["Si", 0.8, 0.6, 0.2893], ["Si", 0.1, 0.7, 0.2893], ["C", 0.25, 0.25, 0.2531], ["C", 0.35, 0.95, 0.2531], ["C", 0.45, 0.65, 0.2531], ["C", 0.55, 0.35, 0.2531], ["C", 0.65, 0.05, 0.2531], ["C", 0.75, 0.75, 0.2531], ["C", 0.85, 0.45, 0.2531], ["C", 0.95, 0.15, 0.2531], ["C", 0.05, 0.85, 0.2531], ["C", 0.15, 0.55, 0.2531], ["Si", 0.1, 0.2, 0.217], ["Si", 0.2, 0.9, 0.217], ["Si", 0.3, 0.6, 0.217], ["Si", 0.4, 0.3, 0.217], ["Si", 0.5, 1.0, 0.217], ["Si", 0.6, 0.7, 0.217], ["Si", 0.7, 0.4, 0.217], ["Si", 0.8, 0.1, 0.217], ["Si", 0.9, 0.8, 0.217], ["Si", 1.0, 0.5, 0.217], ["C", 0.15, 0.05, 0.1808], ["C", 0.45, 0.15, 0.1808], ["C", 0.35, 0.45, 0.1808], ["C", 0.65, 0.55, 0.1808], ["C", 0.55, 0.85, 0.1808], ["C", 0.85, 0.95, 0.1808], ["C", 0.75, 0.25, 0.1808], ["C", 0.05, 0.35, 0.1808], ["C", 0.95, 0.65, 0.1808], ["C", 0.25, 0.75, 0.1808], ["Si", 0.0, 0.0, 0.1446], ["Si", 0.3, 0.1, 0.1446], ["Si", 0.2, 0.4, 0.1446], ["Si", 0.5, 0.5, 0.1446], ["Si", 0.4, 0.8, 0.1446], ["Si", 0.7, 0.9, 0.1446], ["Si", 0.6, 0.2, 0.1446], ["Si", 0.9, 0.3, 0.1446], ["Si", 0.8, 0.6, 0.1446], ["Si", 0.1, 0.7, 0.1446], ["C", 0.25, 0.25, 0.1085], ["C", 0.35, 0.95, 0.1085], ["C", 0.45, 0.65, 0.1085], ["C", 0.55, 0.35, 0.1085], ["C", 0.65, 0.05, 0.1085], ["C", 0.75, 0.75, 0.1085], ["C", 0.85, 0.45, 0.1085], ["C", 0.95, 0.15, 0.1085], ["C", 0.05, 0.85, 0.1085], ["C", 0.15, 0.55, 0.1085], ["Si", 0.0995, 0.2061, 0.0722], ["Si", 0.1998, 0.9043, 0.073], ["Si", 0.3006, 0.599, 0.07], ["Si", 0.3988, 0.3002, 0.0708], ["Si", 0.5007, 0.9955, 0.0734], ["Si", 0.5976, 0.6935, 0.0709], ["Si", 0.6989, 0.3969, 0.0714], ["Si", 0.8017, 0.098, 0.0732], ["Si", 0.8987, 0.8004, 0.073], ["Si", 0.9983, 0.5032, 0.0728], ["C", 0.1497, 0.058, 0.0366], ["C", 0.4535, 0.1452, 0.0388], ["C", 0.3451, 0.4458, 0.0279], ["C", 0.6427, 0.5419, 0.0323], ["C", 0.5486, 0.844, 0.0359], ["C", 0.8495, 0.9484, 0.0372], ["C", 0.7535, 0.2444, 0.0374], ["C", 0.0466, 0.3564, 0.0364], ["C", 0.9465, 0.653, 0.0369], ["C", 0.2491, 0.7552, 0.037], ["Si", 0.9972, 0.0064, 0.0024], ["Si", 0.3075, 0.0979, 0.0034], ["Si", 0.1694, 0.4291, 0.9948], ["Si", 0.5085, 0.4589, 0.9914], ["Si", 0.3924, 0.8148, 0.0008], ["Si", 0.7021, 0.8903, 0.0018], ["Si", 0.6085, 0.1762, 0.004], ["Si", 0.8991, 0.3006, 0.0009], ["Si", 0.7989, 0.5968, 0.0008], ["Si", 0.0934, 0.719, 0.0029], ["Si", 0.9848, 0.1651, 0.581], ["O", 0.9747, 0.6583, 0.4573], ["O", 0.2088, 0.7667, 0.7649], ["O", 0.7023, 0.4152, 0.5499], ["O", 0.5413, 0.3627, 0.7645], ["Si", 0.7217, 0.2611, 0.5268], ["O", 0.3395, 0.2685, 0.8098], ["O", 0.1411, 0.585, 0.9748], ["O", 0.796, 0.4307, 0.7646], ["Si", 0.1823, 0.0112, 0.5157], ["O", 0.5079, 0.447, 0.8492], ["O", 0.1463, 0.129, 0.891], ["O", 0.8714, 0.5784, 0.6286], ["O", 0.3043, 0.3603, 0.8932], ["Y", 0.2461, 0.7819, 0.6727], ["O", 0.2586, 0.8867, 0.8908], ["O", 0.2889, 0.777, 0.6053], ["O", 0.4928, 0.042, 0.8233], ["O", 0.8305, 0.6265, 0.5381], ["O", 0.6025, 0.9153, 0.7201], ["O", 0.8208, 0.9888, 0.6804], ["O", 0.4249, 0.4687, 0.5954], ["O", 0.5671, 0.3083, 0.9752], ["Si", 0.6303, 0.7921, 0.6056], ["O", 0.3556, 0.9937, 0.6649], ["O", 0.945, 0.1497, 0.9771], ["O", 0.3477, 0.5372, 0.7846], ["O", 0.7229, 0.8884, 0.8213], ["Y", 0.2265, 0.376, 0.63], ["Si", 0.4132, 0.4854, 0.8925], ["Si", 0.2824, 0.0932, 0.7043], ["Si", 0.2116, 0.2512, 0.9201], ["O", 0.34, 0.0485, 0.5281], ["Si", 0.8888, 0.8426, 0.8181], ["O", 0.6765, 0.6637, 0.7416], ["Si", 0.6815, 0.3407, 0.7373], ["O", 0.9263, 0.6056, 0.7174], ["O", 0.6635, 0.3947, 0.6872], ["Si", 0.4352, 0.4034, 0.8027], ["N", 0.1542, 0.0433, 0.4611], ["Si", 0.1286, 0.9191, 0.7704], ["O", 0.4685, 0.7842, 0.8012], ["Si", 0.3608, 0.6977, 0.7729], ["O", 0.3056, 0.1984, 0.9611], ["O", 0.8333, 0.1867, 0.5587], ["Si", 0.5852, 0.752, 0.7075], ["O", 0.0435, 0.3499, 0.4589], ["Si", 0.3834, 0.4826, 0.5415], ["N", 0.8054, 0.8303, 0.6015], ["Si", 0.9803, 0.6263, 0.6684], ["Si", 0.414, 0.1835, 0.5467], ["O", 0.8515, 0.9479, 0.4582], ["N", 0.7473, 0.2543, 0.4695], ["O", 0.9886, 0.0386, 0.617], ["N", 0.5961, 0.7099, 0.6537], ["Si", 0.9007, 0.9189, 0.64], ["Si", 0.6717, 0.5703, 0.5233], ["O", 0.555, 0.8518, 0.4574], ["Si", 0.3797, 0.7803, 0.9021], ["O", 0.0043, 0.7981, 0.6622], ["O", 0.5246, 0.8404, 0.8822], ["Si", 0.8195, 0.5956, 0.7593], ["Si", 0.2, 0.7308, 0.5634], ["O", 0.4089, 0.7389, 0.9537], ["O", 0.0503, 0.6895, 0.5815], ["O", 0.5921, 0.117, 0.6617], ["O", 0.7506, 0.7451, 0.9761], ["O", 0.4911, 0.5073, 0.9393], ["O", 0.0821, 0.1116, 0.5419], ["O", 0.3469, 0.9583, 0.9794], ["O", 0.0455, 0.301, 0.6029], ["N", 0.2087, 0.0146, 0.8103], ["O", 0.3269, 0.3216, 0.5363], ["N", 0.9928, 0.893, 0.8577], ["O", 0.3165, 0.4427, 0.4578], ["O", 0.3426, 0.6318, 0.88], ["O", 0.6047, 0.6714, 0.5676], ["O", 0.1364, 0.5693, 0.6635], ["O", 0.8482, 0.4491, 0.9764], ["O", 0.5401, 0.9323, 0.5995], ["Si", 0.476, 0.0497, 0.6307], ["O", 0.2432, 0.2359, 0.6833], ["O", 0.7156, 0.5799, 0.47], ["Si", 0.5605, 0.8904, 0.8322], ["O", 0.7156, 0.1745, 0.7363], ["O", 0.5753, 0.1852, 0.5356], ["O", 0.8722, 0.6758, 0.8027], ["Si", 0.3568, 0.1058, 0.7996], ["Si", 0.6832, 0.051, 0.7024], ["O", 0.6532, 0.0348, 0.9766], ["O", 0.2598, 0.7502, 0.455], ["O", 0.0471, 0.8624, 0.9769], ["Si", 0.1384, 0.9758, 0.8647], ["O", 0.163, 0.981, 0.7188], ["O", 0.1121, 0.3495, 0.9495], ["O", 0.4037, 0.1704, 0.6017], ["N", 0.5067, 0.523, 0.5026], ["O", 0.2557, 0.59, 0.5407], ["Si", 0.8888, 0.6843, 0.583], ["O", 0.4464, 0.1532, 0.4562], ["Y", 0.6335, 0.4891, 0.6265], ["O", 0.9639, 0.9012, 0.7707], ["O", 0.1643, 0.8531, 0.5293], ["O", 0.3854, 0.0977, 0.7458], ["O", 0.4204, 0.7131, 0.7205]]}, "definitions": "The barrier for holes is the channel's valence edge less the insulator's, and that for electrons is the insulator's conduction edge less the channel's. By our own rule, the glass's valence edge passes over one filled level for every 20 anions, which in oxides usually puts it 0.2 to 0.7 eV under the highest, and with nitrogen can put it further. Its conduction edge passes over up to as many empty levels that are spread over fewer than ten atoms.", "run_times": ["r²SCAN and HSE06 on the channel's crystal in our DFT code (8 atoms): 9 s on 16 vCPUs (AMD EPYC).", "melt, quench and vibrations of the glass with PET-MAD, 6 runs (114 atoms): 2,465 to 4,131 s each on 4 vCPUs (AMD EPYC).", "r²SCAN relaxation of the glass in our DFT code, 6 runs (114 atoms): 252 to 622 s each on 16 vCPUs (Intel Xeon).", "levels of the glass in our DFT code, once with HSE06 and twice with dielectric-dependent PBE0, 6 runs (114 atoms): 255 to 846 s each on 16 vCPUs (Intel Xeon).", "melt and quench of the insulator on the channel with PET-MAD, 10 runs (235 atoms): 722 to 1,293 s each on 16 vCPUs (AMD EPYC, Intel Xeon).", "r²SCAN relaxation of the stack in our DFT code, 10 runs (235 atoms): 107 to 227 s each on 16 vCPUs (Intel Xeon)."]}